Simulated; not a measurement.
{"material": "amorphous SiO₂/largely crystalline HfO₂ with an oxide layer of 75% P and 25% Ba", "family": "dipole layers between amorphous silica and largely crystalline hafnia", "design": {"dopant": "P", "codopant": "Ba", "share": 25}, "added_cations_1e14_per_cm2": {"Ba": 1.81, "P": 5.44}, "method": "Learned potentials made this structure. NEP89 quenched the two films, and PET-MAD relaxed them, and then, with every mass set to 25 u, melted the middle of the stack at 5000 K, held it at 3200 K for 4.5 ps, cooled it to 1400 K in 9 ps and then to 100 K, and relaxed it. r²SCAN at 500 eV (PAW, Γ point, dipole correction) then relaxed it for up to 12 steps, towards 0.12 eV/Å. Atoms tagged 0 stayed where the potentials put them, and those tagged 2 moved as one body. The undoped stacks' and crystalline oxides' values were calculated beforehand in the DFT code, with the same PAW files. A threshold shift is the vacuum step of a blank, which is the same stack with a layer of HfO₂, less this stack's. In trials with P alone, no chain of bonds joined the silica to the hafnia in 3 of 16 cells. The shift of such a cell is that of two separate faces with the oxide between them, and not of a bonded gate stack.", "check_against_measurements": "This method missed its check: for six elements, differences between mean shifts were 0.32 V off, where 0.25 was allowed and predicting no change gives 0.44. That supports a large change's direction, and not its size. The other quantities are unchecked. No measured shift was compared for Ba. No measured shift was compared for P.", "limits": "There is no silicon channel, gate metal or fixed charge, and the layer was put at the interface by hand. The potentials have no explicit long-range electrostatics. PET-MAD's energies favour large dipoles more than r²SCAN's do, so it probably exaggerates differences between layers. The slab's free faces can set its gap. The melt's height is fixed by an assumed volume for each oxide, which the added thickness mostly repeats.", "note": "This is one small glass. Its step scatters from glass to glass by 0.6 to 1.2 V, depending on the layer, so only the mean of many is a prediction. A state's shares are as the DFT code divides it among the atoms, and another division would give other shares.", "zero_of_the_shifts": "The blank only adds HfO₂ to HfO₂, which should shift nothing, yet its vacuum step lies 0.26 ± 0.05 V from that of the stack with no layer, for an unknown cause. So the zero of these shifts is unsure by about that much, and those from the blank were mostly more negative than the measured ones.", "threshold_shift_of_all_cells_V": {"mean": -0.817, "standard_error": 0.097, "cells": 127, "mean_from_the_stack_with_no_layer": -0.553}, "r2SCAN": {"vacuum_step_hafnia_less_silica_eV": 0.193, "slab_gap_eV": 3.529, "highest_filled_state_shares": {"O": 0.93, "Si": 0.0, "Hf": 0.06, "P": 0.0, "Ba": 0.01}, "lowest_empty_state_shares": {"O": 0.7, "Si": 0.28, "Hf": 0.0, "P": 0.01, "Ba": 0.01}, "threshold_shift_V": -1.737, "largest_force_left_eV_per_angstrom": 0.095, "dopants": {"Ba": {"effective_coordination_number": 6.41, "oxygen_bond_angstrom": 2.788, "share_of_its_oxygens_on_Si": 0.14, "share_of_its_oxygens_on_Hf": 0.71}, "P": {"effective_coordination_number": 3.87, "oxygen_bond_angstrom": 1.54, "share_of_its_oxygens_on_Si": 0.21, "share_of_its_oxygens_on_Hf": 0.62}}, "Si_O_Si_bridges": 45, "oxygens_on_one_Si": 6, "O_O_bonds": 0}, "structure_from_the_learned_potentials": {"cell_angstrom": [10.5, 10.5, 30.0], "elements": "O Si Si Si O O O Si O O O O O O O Si O O Si Si O O Si O O Si O O Si O Si O Si O Si O O O Si O O O O O Si Si O O O Si O O O O Si O O Si O O O O O Si O Si O Si Si Si O O O O O Hf O Hf O O Hf Hf Hf Hf Hf O O O Hf O O O O Hf O Hf O O O O O O O O O O O O O Hf O Hf Hf O Hf Hf O O O O Hf Hf O O O Hf O O Hf O Hf Hf Hf O O O Hf O O O O Hf O O P O O O Ba O O O O P O O O P O O P O P P O Ba O O O", "tags": "1110101001101010110001001000111010000111111011110110101010000101001110101111211111112121212222212212122212221221222111112111222111222211221221211111111111111111111111111", "positions_angstrom": [[10.026, 9.221, 12.896], [7.361, 9.507, 10.276], [3.517, 7.244, 10.788], [6.634, 8.382, 7.375], [7.888, 2.192, 11.745], [3.826, 2.789, 8.69], [6.078, 2.997, 13.219], [9.465, 2.589, 8.142], [0.504, 2.255, 7.679], [9.47, 6.664, 12.453], [2.358, 7.584, 9.603], [0.215, 10.23, 7.636], [6.123, 9.99, 11.183], [9.564, 5.928, 5.955], [8.528, 0.148, 10.282], [0.152, 10.073, 6.001], [2.005, 3.96, 10.213], [0.156, 5.183, 17.099], [8.408, 1.641, 5.706], [4.251, 2.934, 7.15], [5.741, 6.997, 7.376], [4.961, 2.298, 15.344], [5.97, 5.375, 7.297], [7.142, 5.053, 6.234], [0.653, 4.654, 12.485], [5.689, 0.572, 5.968], [8.088, 7.968, 6.831], [10.138, 7.206, 8.266], [1.474, 1.032, 11.336], [2.735, 6.051, 11.632], [5.701, 5.016, 10.225], [8.391, 1.663, 7.34], [3.352, 3.081, 10.199], [6.766, 9.087, 8.817], [2.854, 0.858, 6.013], [1.548, 0.157, 5.341], [4.211, 0.313, 5.298], [1.272, 0.6, 9.813], [0.692, 7.325, 9.524], [6.868, 4.75, 11.315], [2.872, 1.914, 11.286], [8.037, 8.29, 11.119], [4.612, 3.902, 10.771], [4.683, 4.481, 6.851], [9.5, 8.098, 11.761], [5.192, 9.515, 12.412], [6.491, 7.261, 15.58], [9.394, 2.525, 9.716], [3.076, 2.492, 6.088], [7.33, 3.577, 12.359], [0.434, 5.88, 10.184], [6.43, 4.784, 8.733], [0.079, 8.383, 10.585], [9.149, 4.119, 7.746], [9.795, 5.273, 13.205], [2.651, 0.53, 7.624], [4.006, 8.587, 11.63], [9.586, 7.378, 6.732], [9.504, 0.503, 5.307], [8.792, 3.213, 5.307], [6.974, 1.133, 5.117], [4.888, 6.459, 10.248], [6.045, 9.573, 6.462], [5.816, 1.633, 14.168], [5.433, 1.809, 7.004], [8.686, 4.574, 6.252], [10.487, 1.521, 11.783], [9.084, 1.532, 10.93], [1.451, 5.143, 11.162], [1.196, 0.878, 8.257], [8.548, 4.269, 13.149], [10.424, 8.464, 5.835], [6.566, 2.878, 19.064], [2.538, 3.13, 19.1], [8.316, 2.513, 21.172], [6.629, 4.267, 20.669], [10.087, 1.215, 23.068], [2.781, 4.11, 20.855], [4.58, 7.687, 21.101], [8.522, 4.838, 20.041], [5.161, 1.187, 19.934], [10.064, 3.894, 20.742], [10.319, 8.854, 20.698], [6.438, 8.669, 20.593], [6.587, 4.994, 24.456], [1.152, 5.11, 20.748], [4.838, 8.946, 24.821], [1.336, 2.523, 21.247], [4.838, 7.578, 23.35], [7.943, 1.205, 17.281], [3.082, 3.744, 22.871], [6.587, 6.462, 23.062], [10.09, 3.743, 22.874], [10.086, 4.992, 24.459], [3.085, 1.214, 23.065], [8.417, 1.443, 19.262], [4.834, 3.697, 24.821], [1.339, 8.943, 24.822], [2.217, 9.102, 18.969], [10.086, 6.462, 23.066], [4.974, 10.086, 21.109], [1.339, 3.696, 24.833], [1.336, 0.885, 24.883], [8.337, 0.889, 24.882], [3.187, 0.723, 19.943], [8.333, 6.141, 24.88], [6.594, 3.741, 22.873], [4.838, 0.887, 24.875], [6.559, 6.242, 20.168], [4.837, 2.328, 23.35], [6.594, 8.991, 22.867], [1.204, 1.193, 19.622], [1.336, 7.577, 23.348], [1.336, 6.139, 24.88], [8.337, 7.58, 23.348], [2.5, 7.848, 15.151], [4.529, 4.876, 20.307], [1.916, 5.947, 15.37], [9.87, 0.021, 19.469], [1.454, 7.853, 21.306], [10.087, 10.24, 24.454], [3.043, 9.344, 20.864], [1.2, 10.341, 21.147], [4.954, 2.596, 21.258], [3.088, 6.463, 23.066], [6.589, 10.243, 24.452], [10.089, 8.992, 22.866], [6.999, 0.135, 19.839], [5.645, 3.34, 17.152], [8.416, 8.167, 21.096], [1.336, 2.33, 23.357], [8.339, 2.332, 23.355], [3.086, 10.239, 24.452], [8.342, 3.697, 24.832], [5.792, 8.243, 18.762], [10.169, 2.583, 19.209], [3.086, 4.992, 24.457], [6.59, 1.214, 23.063], [7.409, 3.305, 16.159], [4.838, 6.14, 24.883], [8.34, 8.946, 24.824], [4.842, 6.522, 19.086], [3.086, 8.991, 22.866], [5.845, 8.466, 13.477], [0.697, 4.988, 15.721], [1.325, 9.675, 14.747], [0.228, 7.61, 18.954], [5.051, 0.433, 13.283], [8.344, 6.256, 17.701], [1.942, 1.452, 17.514], [1.127, 3.667, 15.182], [1.531, 8.029, 16.874], [1.68, 7.92, 13.186], [1.661, 7.788, 18.381], [5.597, 5.23, 17.665], [2.738, 6.715, 18.666], [4.438, 1.839, 18.034], [2.997, 2.495, 17.759], [1.78, 10.292, 12.342], [4.258, 6.68, 14.354], [8.162, 1.922, 15.907], [3.436, 3.621, 16.835], [1.041, 9.308, 13.316], [5.322, 7.734, 14.811], [7.231, 1.133, 14.827], [3.385, 4.105, 14.153], [9.528, 2.008, 15.415], [10.046, 5.62, 14.761], [4.321, 8.737, 15.497]]}, "structure_after_r2SCAN": {"cell_angstrom": [10.5, 10.5, 30.0], "elements": "O Si Si Si O O O Si O O O O O O O Si O O Si Si O O Si O O Si O O Si O Si O Si O Si O O O Si O O O O O Si Si O O O Si O O O O Si O O Si O O O O O Si O Si O Si Si Si O O O O O Hf O Hf O O Hf Hf Hf Hf Hf O O O Hf O O O O Hf O Hf O O O O O O O O O O O O O Hf O Hf Hf O Hf Hf O O O O Hf Hf O O O Hf O O Hf O Hf Hf Hf O O O Hf O O O O Hf O O P O O O Ba O O O O P O O O P O O P O P P O Ba O O O", "tags": "1110101001101010110001001000111010000111111011110110101010000101001110101111211111112121212222212212122212221221222111112111222111222211221221211111111111111111111111111", "positions_angstrom": [[9.938, 9.144, 12.865], [7.324, 9.468, 10.296], [3.457, 7.145, 10.749], [6.634, 8.382, 7.375], [7.878, 2.175, 11.757], [3.826, 2.789, 8.69], [5.99, 2.874, 13.205], [9.465, 2.589, 8.142], [0.504, 2.255, 7.679], [9.375, 6.559, 12.341], [2.34, 7.488, 9.534], [0.215, 10.23, 7.636], [6.07, 9.854, 11.216], [9.564, 5.928, 5.955], [8.472, 0.126, 10.314], [0.152, 10.073, 6.001], [1.962, 3.851, 10.229], [-0.199, 4.994, 17.029], [8.408, 1.641, 5.706], [4.251, 2.934, 7.15], [5.741, 6.997, 7.376], [4.663, 2.109, 15.213], [5.97, 5.375, 7.297], [7.142, 5.053, 6.234], [0.54, 4.58, 12.425], [5.689, 0.572, 5.968], [8.088, 7.968, 6.831], [10.138, 7.206, 8.266], [1.45, 0.945, 11.34], [2.651, 5.974, 11.586], [5.682, 4.955, 10.235], [8.391, 1.663, 7.34], [3.334, 3.013, 10.212], [6.766, 9.087, 8.817], [2.854, 0.858, 6.013], [1.548, 0.157, 5.341], [4.211, 0.313, 5.298], [1.262, 0.55, 9.801], [0.686, 7.254, 9.511], [6.827, 4.68, 11.339], [2.858, 1.819, 11.277], [8.021, 8.223, 11.05], [4.588, 3.842, 10.771], [4.683, 4.481, 6.851], [9.462, 8.017, 11.725], [5.054, 9.397, 12.389], [6.218, 7.018, 15.541], [9.378, 2.483, 9.711], [3.076, 2.492, 6.088], [7.26, 3.512, 12.412], [0.407, 5.785, 10.098], [6.43, 4.784, 8.733], [0.092, 8.294, 10.593], [9.149, 4.119, 7.746], [9.708, 5.225, 13.185], [2.651, 0.53, 7.624], [3.9, 8.504, 11.554], [9.586, 7.378, 6.732], [9.504, 0.503, 5.307], [8.792, 3.213, 5.307], [6.974, 1.133, 5.117], [4.844, 6.38, 10.24], [6.045, 9.573, 6.462], [5.607, 1.492, 14.085], [5.433, 1.809, 7.004], [8.686, 4.574, 6.252], [10.473, 1.468, 11.77], [9.059, 1.505, 10.942], [1.376, 5.056, 11.128], [1.196, 0.878, 8.257], [8.447, 4.23, 13.23], [10.424, 8.464, 5.835], [6.086, 2.338, 19.012], [2.032, 2.568, 19.01], [7.83, 1.963, 21.118], [6.154, 3.699, 20.642], [9.6, 0.665, 23.019], [2.299, 3.514, 20.796], [4.086, 7.184, 20.994], [8.045, 4.271, 19.992], [4.679, 0.676, 19.863], [9.604, 3.354, 20.7], [9.848, 8.362, 20.67], [5.984, 8.214, 20.548], [6.1, 4.444, 24.407], [0.7, 4.553, 20.656], [4.351, 8.396, 24.772], [0.85, 1.977, 21.189], [4.351, 7.028, 23.301], [7.672, 0.776, 17.207], [2.596, 3.194, 22.821], [6.1, 5.912, 23.013], [9.603, 3.193, 22.824], [9.599, 4.443, 24.41], [2.598, 0.664, 23.016], [7.957, 0.936, 19.226], [4.347, 3.147, 24.772], [0.852, 8.393, 24.773], [1.576, 8.793, 18.962], [9.599, 5.912, 23.017], [4.503, 9.59, 21.071], [0.852, 3.146, 24.784], [0.849, 0.336, 24.834], [7.85, 0.339, 24.833], [2.726, 0.226, 19.915], [7.846, 5.591, 24.831], [6.107, 3.192, 22.824], [4.351, 0.337, 24.826], [6.051, 5.645, 20.175], [4.35, 1.778, 23.3], [6.107, 8.441, 22.818], [0.736, 0.625, 19.541], [0.849, 7.028, 23.298], [0.849, 5.589, 24.831], [7.85, 7.03, 23.299], [2.253, 7.673, 15.208], [4.005, 4.306, 20.18], [1.799, 5.731, 15.525], [9.376, -0.5, 19.449], [0.977, 7.335, 21.238], [9.6, 9.69, 24.404], [2.554, 8.852, 20.848], [0.725, 9.849, 21.155], [4.48, 2.068, 21.204], [2.602, 5.913, 23.017], [6.102, 9.693, 24.403], [9.602, 8.442, 22.817], [6.51, -0.392, 19.732], [5.19, 2.907, 17.139], [7.936, 7.66, 21.018], [0.849, 1.78, 23.308], [7.852, 1.782, 23.306], [2.599, 9.689, 24.403], [7.855, 3.147, 24.782], [5.464, 7.646, 18.718], [9.709, 2.045, 19.161], [2.599, 4.442, 24.408], [6.103, 0.664, 23.013], [7.036, 2.943, 16.265], [4.352, 5.59, 24.834], [7.853, 8.396, 24.774], [4.345, 6.029, 19.115], [2.599, 8.441, 22.816], [5.604, 8.36, 13.515], [0.441, 4.897, 15.698], [1.19, 9.588, 14.75], [-0.276, 7.183, 18.846], [4.834, 0.335, 13.169], [7.824, 5.926, 17.804], [1.496, 0.882, 17.419], [0.738, 3.603, 15.012], [1.061, 7.821, 16.8], [1.551, 7.812, 13.196], [1.138, 7.467, 18.295], [5.08, 4.78, 17.587], [2.289, 6.472, 18.555], [3.975, 1.332, 17.939], [2.518, 1.952, 17.672], [1.706, 10.191, 12.343], [3.994, 6.54, 14.286], [7.85, 1.626, 15.918], [2.927, 3.09, 16.754], [0.944, 9.216, 13.322], [5.061, 7.552, 14.803], [6.931, 0.873, 14.792], [3.098, 3.934, 14.179], [9.191, 1.807, 15.387], [9.998, 5.753, 14.678], [4.074, 8.529, 15.555]]}, "run_times": ["melt and quench of 2 cells with the learned potential PET-MAD, 64 runs (169 atoms): 2,009 to 7,471 s each on 4 vCPUs (AMD EPYC, Intel Xeon).", "r²SCAN relaxation, 128 runs (169 atoms): 152 to 1,384 s each on 16 vCPUs (AMD EPYC, Intel Xeon).", "HSE06 single point, 4 runs (169 atoms): 619 to 763 s each on 16 vCPUs (AMD EPYC)."]}